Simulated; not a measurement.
{"formula": "YIr", "space_group": "Pm-3m", "property": "a calculation that gave no result", "of": "relaxed structure and ground state", "method": {"name": "PBE0", "program": "dft", "in_general": "The crystal is relaxed with density functional theory in a plane-wave PAW code, using PBE0, a hybrid functional with a quarter of exact exchange, with spin. DFT starts from a learned potential's guess (PET-MAD or PET-OMat) where that lies near the starting structure, and from the starting structure too where the guess goes far. A few collinear magnetic orders are tried wherever a moment survives, and the relaxation keeps the starting symmetry unless such an order lowers it. All this is at 0 K, for perfectly ordered crystals, without zero-point energy, spin–orbit coupling, a Hubbard U or long-range dispersion forces. Here r²SCAN relaxes each crystal first and searches its magnetic orders. PBE0 then relaxes it again on a coarser k-mesh, and its energy is corrected to the usual mesh by the change that r²SCAN shows between the two. In HSE06, where we tested it, that leaves an error of about 2 meV per atom in an insulator, and up to 20 in a metal. Where both functionals give a crystal no moments and a gap of over 0.15 eV, and r²SCAN shows that the coarser mesh displaces its structure, that is corrected in the same way."}, "notes": ["Its times may leave out other runs that it had begun."], "structure": {"relaxed_in": null, "starting_structure": "a measured one from the Crystallography Open Database", "before_relaxation": {"space_group": "Pm-3m", "cell": {"a": 3.4}, "sites": [["Y", "1a", 0, 0, 0], ["Ir", "1b", 0.5, 0.5, 0.5]]}}, "notes_on_the_results": {"notes": ["The electrons lost their state as the crystal relaxed in PBE0."]}, "run_times": {"this_calculation": ["r²SCAN single point, 8 runs: from 4 s (2 atoms, 1,372 k-points, light settings) to 14 s (4 atoms, 864 k-points, spin-polarised, light settings) on 4 vCPUs (Intel Xeon), summing to 64 s.", "r²SCAN relaxation, 5 runs (spin-polarised): from 10 s (2 atoms, 2,916 k-points, 4 steps) to 30 s (4 atoms, 486 k-points, 8 steps) on 4 vCPUs (Intel Xeon), summing to 88 s.", "r²SCAN relaxation (4 atoms, 2,744 k-points, spin-polarised, 5 steps): 16 s on 16 vCPUs (AMD EPYC).", "r²SCAN single point, 2 runs (spin-polarised, light settings): 9 s (4 atoms, 686 k-points) and 25 s (8 atoms, 432 k-points) on 4 vCPUs (Intel Xeon).", "PBE0 single point, 2 runs (spin-polarised): 2.2 min (2 atoms, 1,024 k-points) and 3.2 min (4 atoms, 512 k-points) on 16 vCPUs.", "PBE0 relaxation (4 atoms, 512 k-points, spin-polarised, 6 steps): 26 min on 16 vCPUs (Intel Xeon).", "Together these used 8.7 vCPU-hours."]}}